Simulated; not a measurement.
{"material": "amorphous SiO₂/largely crystalline HfO₂ with an oxide layer of 75% Be and 25% Sr", "family": "dipole layers between amorphous silica and largely crystalline hafnia", "design": {"dopant": "Be", "codopant": "Sr", "share": 25}, "added_cations_1e14_per_cm2": {"Be": 5.44, "Sr": 1.81}, "method": "Learned potentials made this structure. NEP89 quenched the two films, and PET-MAD relaxed them, and then, with every mass set to 25 u, melted the middle of the stack at 5000 K, held it at 3200 K for 4.5 ps, cooled it to 1400 K in 9 ps and then to 100 K, and relaxed it. r²SCAN at 500 eV (PAW, Γ point, dipole correction) then relaxed it for up to 12 steps, towards 0.12 eV/Å. Atoms tagged 0 stayed where the potentials put them, and those tagged 2 moved as one body. The undoped stacks' and crystalline oxides' values were calculated beforehand in the DFT code, with the same PAW files. A threshold shift is the vacuum step of a blank, which is the same stack with a layer of HfO₂, less this stack's.", "check_against_measurements": "This method missed its check: for six elements, differences between mean shifts were 0.32 V off, where 0.25 was allowed and predicting no change gives 0.44. That supports a large change's direction, and not its size. The other quantities are unchecked. No measured shift was compared for Be. Measured with Sr alone, in other stacks: the most negative of five caps of unknown dose (Kirsch et al., Applied Physics Letters, 2008), whose shifts were 0.25 to 0.6 V in size (Sivasubramani et al., VLSI Symposium 2007).", "limits": "There is no silicon channel, gate metal or fixed charge, and the layer was put at the interface by hand. The potentials have no explicit long-range electrostatics. PET-MAD's energies favour large dipoles more than r²SCAN's do, so it probably exaggerates differences between layers. The slab's free faces can set its gap. The melt's height is fixed by an assumed volume for each oxide, which the added thickness mostly repeats.", "note": "This is one small glass. Its step scatters from glass to glass by 0.6 to 1.2 V, depending on the layer, so only the mean of many is a prediction. A state's shares are as the DFT code divides it among the atoms, and another division would give other shares.", "zero_of_the_shifts": "The blank only adds HfO₂ to HfO₂, which should shift nothing, yet its vacuum step lies 0.26 ± 0.05 V from that of the stack with no layer, for an unknown cause. So the zero of these shifts is unsure by about that much, and those from the blank were mostly more negative than the measured ones.", "threshold_shift_of_all_cells_V": {"mean": -0.321, "standard_error": 0.072, "cells": 128, "mean_from_the_stack_with_no_layer": -0.056}, "r2SCAN": {"vacuum_step_hafnia_less_silica_eV": -2.308, "slab_gap_eV": 3.323, "highest_filled_state_shares": {"O": 0.94, "Si": 0.05, "Hf": 0.0, "Be": 0.0, "Sr": 0.01}, "lowest_empty_state_shares": {"O": 0.39, "Si": 0.0, "Hf": 0.6, "Be": 0.0, "Sr": 0.0}, "threshold_shift_V": 0.668, "largest_force_left_eV_per_angstrom": 0.157, "dopants": {"Be": {"effective_coordination_number": 3.17, "oxygen_bond_angstrom": 1.574, "share_of_its_oxygens_on_Si": 0.44, "share_of_its_oxygens_on_Hf": 0.62}, "Sr": {"effective_coordination_number": 5.98, "oxygen_bond_angstrom": 2.635, "share_of_its_oxygens_on_Si": 0.62, "share_of_its_oxygens_on_Hf": 0.38}}, "Si_O_Si_bridges": 42, "oxygens_on_one_Si": 12, "O_O_bonds": 0}, "HSE06_on_that_structure": {"vacuum_step_hafnia_less_silica_eV": -2.486, "slab_gap_eV": 4.336}, "structure_from_the_learned_potentials": {"cell_angstrom": [10.5, 10.5, 28.0], "elements": "O O Si O Si O Si O O O O Si O Si O O Si O O O O O O Si O O O O Si O O O Si Si Si O O Si O O Si O Si O O Si Si O O Si O Si Si O Si Si O O O O O O O O O O O Si O O Si Si O O Hf Hf O O O Hf Hf O O O O Hf Hf O Hf O Hf Hf O O O O O O O Hf Hf O O O O O O O O O Hf Hf O O O Hf Hf O O Hf O Hf O O O O Hf O Hf Hf O Hf Hf O O O O O Hf O Hf O O O Be O O O Be Be Be Be Be O O O Sr Sr O O", "tags": "0000110011101101010100000011000010000101101100111010111101000110010010101112212211121221222121112122111121111221121212222122211122211222121212211111111111111111", "positions_angstrom": [[2.664, 7.051, 7.708], [5.564, 3.476, 8.179], [6.219, 0.589, 7.209], [2.446, 10.055, 9.119], [6.058, 3.596, 11.527], [6.339, 0.809, 10.769], [6.163, 3.412, 6.678], [1.375, 8.033, 5.675], [5.794, 8.899, 10.656], [6.71, 6.538, 10.204], [0.202, 7.002, 12.362], [8.824, 4.387, 7.496], [6.715, 4.816, 12.474], [4.503, 3.054, 13.875], [7.292, 1.156, 8.321], [0.852, 5.13, 10.706], [5.41, 6.345, 6.185], [4.066, 7.04, 10.076], [6.736, 7.254, 5.876], [0.28, 10.126, 10.335], [0.376, 8.959, 7.926], [8.032, 5.595, 8.176], [9.531, 3.603, 8.737], [0.558, 3.048, 8.759], [3.46, 4.846, 8.757], [6.916, 9.828, 6.474], [5.663, 2.613, 12.788], [7.205, 3.119, 10.487], [0.179, 8.973, 6.328], [4.008, 6.889, 5.491], [3.392, 2.081, 8.779], [5.607, 4.732, 5.861], [6.497, 6.284, 13.236], [7.649, 8.38, 6.666], [3.836, 6.4, 8.634], [9.908, 4.815, 6.356], [5.872, 1.86, 6.212], [0.49, 8.102, 13.511], [5.21, 6.528, 7.783], [1.281, 7.75, 10.063], [0.004, 1.121, 10.868], [7.77, 8.082, 8.277], [5.455, 7.357, 10.828], [9.327, 6.887, 10.118], [9.162, 8.438, 6.029], [3.307, 0.58, 8.157], [7.994, 6.797, 9.241], [0.391, 1.148, 12.435], [6.014, 6.056, 14.824], [0.934, 4.253, 6.25], [3.914, 4.566, 13.807], [4.21, 3.451, 9.043], [7.468, 1.581, 9.924], [7.116, 9.724, 12.772], [1.105, 9.176, 9.35], [5.865, 10.1, 11.735], [0.987, 2.714, 5.629], [4.685, 3.669, 10.63], [1.383, 4.032, 7.78], [1.86, 5.415, 5.617], [4.829, 0.07, 7.905], [0.845, 2.444, 10.278], [8.945, 1.289, 10.456], [2.594, 0.757, 6.702], [7.766, 3.491, 6.697], [10.358, 8.87, 17.0], [0.278, 0.039, 5.821], [2.464, 6.873, 6.088], [4.455, 10.362, 12.426], [0.528, 1.597, 8.01], [0.327, 6.612, 10.78], [1.073, 1.298, 6.48], [2.171, 7.03, 18.666], [9.956, 7.007, 18.86], [8.639, 5.432, 18.343], [2.245, 8.727, 22.088], [0.775, 8.73, 20.695], [3.242, 2.08, 13.782], [8.746, 8.738, 20.488], [2.247, 1.725, 22.088], [8.914, 8.812, 18.392], [4.685, 10.416, 18.858], [5.048, 8.526, 16.88], [1.1, 10.478, 22.509], [1.701, 2.183, 17.442], [2.246, 5.223, 22.086], [10.163, 3.476, 20.973], [9.775, 5.423, 16.74], [7.5, 5.228, 22.073], [3.544, 6.975, 22.458], [4.909, 6.977, 20.983], [3.377, 1.581, 18.391], [3.543, 10.476, 22.463], [7.826, 7.152, 13.262], [7.658, 7.379, 17.746], [0.099, 3.613, 14.788], [8.746, 1.727, 20.491], [1.753, 5.025, 17.131], [0.778, 5.225, 20.69], [4.907, 10.477, 20.985], [3.341, 5.302, 18.339], [6.91, 4.929, 17.569], [2.262, 10.267, 18.139], [2.623, 8.079, 16.473], [3.492, 8.731, 20.502], [4.577, 1.586, 16.823], [9.718, 1.724, 16.728], [4.189, 3.474, 18.817], [9.548, 3.524, 18.672], [6.022, 8.728, 20.689], [4.91, 3.476, 20.982], [0.358, 3.604, 16.66], [1.224, 0.328, 15.036], [6.024, 1.725, 20.696], [4.328, 5.438, 16.573], [10.165, 6.977, 20.971], [3.422, 8.591, 18.372], [8.797, 6.98, 22.441], [6.353, 10.475, 22.507], [7.499, 8.728, 22.074], [8.75, 5.229, 20.488], [5.888, 10.495, 16.872], [1.099, 3.477, 22.509], [8.795, 10.48, 22.451], [3.496, 1.724, 20.502], [7.488, 10.264, 18.166], [2.881, 0.043, 13.724], [9.947, 0.124, 18.86], [7.501, 1.726, 22.078], [10.161, 10.48, 20.975], [3.544, 3.472, 22.458], [0.731, 0.295, 16.871], [8.521, 1.636, 18.318], [6.024, 5.228, 20.688], [6.354, 3.48, 22.504], [1.102, 6.974, 22.504], [4.795, 6.831, 18.778], [8.794, 3.479, 22.444], [0.857, 7.003, 16.837], [3.496, 5.223, 20.502], [5.978, 6.572, 16.948], [0.778, 1.728, 20.693], [6.355, 6.979, 22.502], [6.965, 2.128, 17.173], [5.652, 2.68, 16.599], [6.92, 10.337, 15.326], [4.062, 10.004, 15.164], [1.847, 8.916, 13.211], [9.95, 0.378, 13.456], [8.234, 8.591, 13.06], [7.539, 0.152, 14.007], [3.832, 8.701, 15.808], [4.745, 4.99, 15.091], [5.463, 3.371, 15.228], [5.294, 6.982, 12.398], [0.554, 7.273, 14.91], [1.442, 3.813, 12.675], [8.142, 3.216, 14.548], [8.67, 1.12, 13.827], [9.688, 9.187, 13.426]]}, "structure_after_r2SCAN": {"cell_angstrom": [10.5, 10.5, 28.0], "elements": "O O Si O Si O Si O O O O Si O Si O O Si O O O O O O Si O O O O Si O O O Si Si Si O O Si O O Si O Si O O Si Si O O Si O Si Si O Si Si O O O O O O O O O O O Si O O Si Si O O Hf Hf O O O Hf Hf O O O O Hf Hf O Hf O Hf Hf O O O O O O O Hf Hf O O O O O O O O O Hf Hf O O O Hf Hf O O Hf O Hf O O O O Hf O Hf Hf O Hf Hf O O O O O Hf O Hf O O O Be O O O Be Be Be Be Be O O O Sr Sr O O", "tags": "0000110011101101010100000011000010000101101100111010111101000110010010101112212211121221222121112122111121111221121212222122211122211222121212211111111111111111", "positions_angstrom": [[2.664, 7.051, 7.708], [5.564, 3.476, 8.179], [6.219, 0.589, 7.209], [2.446, 10.055, 9.119], [5.997, 3.602, 11.499], [6.295, 0.836, 10.781], [6.163, 3.412, 6.678], [1.375, 8.033, 5.675], [5.688, 8.947, 10.524], [6.693, 6.58, 10.196], [0.316, 6.744, 12.249], [8.824, 4.387, 7.496], [6.59, 4.84, 12.432], [4.246, 3.132, 13.691], [7.292, 1.156, 8.321], [0.817, 5.072, 10.388], [5.41, 6.345, 6.185], [4.018, 7.041, 10.07], [6.736, 7.254, 5.876], [0.204, 10.098, 10.256], [0.376, 8.959, 7.926], [8.032, 5.595, 8.176], [9.531, 3.603, 8.737], [0.558, 3.048, 8.759], [3.46, 4.846, 8.757], [6.916, 9.828, 6.474], [5.526, 2.641, 12.756], [7.173, 3.118, 10.498], [0.179, 8.973, 6.328], [4.008, 6.889, 5.491], [3.392, 2.081, 8.779], [5.607, 4.732, 5.861], [6.379, 6.308, 13.174], [7.649, 8.38, 6.666], [3.836, 6.4, 8.634], [9.908, 4.815, 6.356], [5.872, 1.86, 6.212], [0.395, 7.948, 13.345], [5.21, 6.528, 7.783], [1.292, 7.749, 10.04], [-0.006, 1.073, 10.839], [7.77, 8.082, 8.277], [5.416, 7.402, 10.761], [9.31, 6.916, 10.104], [9.162, 8.438, 6.029], [3.307, 0.58, 8.157], [7.979, 6.8, 9.227], [0.542, 0.964, 12.371], [5.712, 6.122, 14.686], [0.934, 4.253, 6.25], [3.647, 4.638, 13.51], [4.21, 3.451, 9.043], [7.453, 1.579, 9.932], [6.948, 9.639, 12.706], [1.109, 9.17, 9.326], [5.725, 10.098, 11.649], [0.987, 2.714, 5.629], [4.64, 3.666, 10.616], [1.383, 4.032, 7.78], [1.86, 5.415, 5.617], [4.829, 0.07, 7.905], [0.815, 2.411, 10.281], [8.919, 1.296, 10.53], [2.594, 0.757, 6.702], [7.766, 3.491, 6.697], [9.817, 8.942, 16.697], [0.278, 0.039, 5.821], [2.464, 6.873, 6.088], [4.265, 10.374, 12.271], [0.528, 1.597, 8.01], [0.333, 6.552, 10.614], [1.073, 1.298, 6.48], [1.666, 7.15, 18.393], [9.416, 7.105, 18.585], [8.093, 5.516, 18.062], [1.652, 8.84, 21.798], [0.181, 8.843, 20.404], [2.997, 2.148, 13.564], [8.152, 8.851, 20.197], [1.654, 1.838, 21.797], [8.365, 8.914, 18.075], [4.147, 10.532, 18.538], [4.592, 8.654, 16.508], [0.506, 10.591, 22.218], [1.178, 2.24, 17.115], [1.653, 5.336, 21.795], [9.569, 3.589, 20.682], [9.25, 5.483, 16.483], [6.906, 5.341, 21.782], [2.951, 7.088, 22.167], [4.316, 7.09, 20.692], [2.833, 1.682, 18.101], [2.949, 10.589, 22.173], [7.731, 7.127, 13.255], [7.192, 7.453, 17.389], [-0.286, 3.641, 14.545], [8.152, 1.84, 20.2], [1.239, 5.092, 16.94], [0.184, 5.338, 20.399], [4.313, 10.59, 20.694], [2.853, 5.423, 18.042], [6.291, 5.06, 17.466], [1.703, 10.384, 17.885], [2.118, 8.253, 16.24], [2.898, 8.844, 20.212], [4.06, 1.799, 16.572], [9.178, 1.823, 16.455], [3.659, 3.589, 18.534], [9.02, 3.61, 18.431], [5.428, 8.841, 20.398], [4.317, 3.589, 20.691], [-0.145, 3.692, 16.41], [0.707, 0.269, 14.744], [5.43, 1.838, 20.405], [3.803, 5.594, 16.26], [9.571, 7.09, 20.68], [2.931, 8.732, 18.067], [8.203, 7.093, 22.15], [5.76, 10.588, 22.216], [6.905, 8.841, 21.783], [8.156, 5.342, 20.197], [5.295, 10.693, 16.381], [0.505, 3.59, 22.218], [8.201, 10.593, 22.16], [2.902, 1.837, 20.211], [6.983, 10.338, 17.628], [2.547, 0.137, 13.333], [9.396, 0.204, 18.578], [6.907, 1.839, 21.788], [9.568, 10.593, 20.685], [2.95, 3.586, 22.167], [0.197, 0.365, 16.591], [7.982, 1.722, 18.05], [5.43, 5.341, 20.397], [5.761, 3.594, 22.213], [0.508, 7.087, 22.213], [4.262, 6.999, 18.502], [8.2, 3.592, 22.153], [0.354, 7.069, 16.674], [2.902, 5.336, 20.211], [5.473, 6.71, 16.697], [0.184, 1.841, 20.402], [5.762, 7.092, 22.211], [6.432, 2.356, 17.07], [5.141, 2.933, 16.506], [6.358, 11.084, 14.86], [3.577, 10.224, 14.982], [1.774, 8.788, 13.182], [10.054, 0.269, 13.522], [8.153, 8.541, 12.935], [7.367, 0.212, 13.775], [3.294, 8.854, 15.505], [4.388, 5.094, 14.846], [5.07, 3.544, 15.09], [5.233, 7.076, 12.329], [0.289, 7.131, 14.735], [1.236, 4.066, 12.572], [7.716, 2.9, 14.466], [8.669, 0.921, 13.701], [9.636, 9.022, 13.163]]}, "run_times": ["melt and quench of 2 cells with the learned potential PET-MAD, 64 runs (160 atoms): 2,404 to 5,234 s each on 4 vCPUs (AMD EPYC, Intel Xeon).", "r²SCAN relaxation, 128 runs (160 atoms): 104 to 851 s each on 16 vCPUs (AMD EPYC, Intel Xeon).", "HSE06 single point, 4 runs (160 atoms): 372 to 573 s each on 16 vCPUs (AMD EPYC, Intel Xeon)."]}